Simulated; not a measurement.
{"formula": "Fe4Al13", "space_group": "C2/m", "property": "sound speeds, the Debye temperature, and rough estimates of the thermal conductivity", "method": {"name": "Christoffel's equation for sound, starting from the crystal as relaxed in optB88-vdW", "program": "VASP 6.6.1", "in_general": "The elastic constants, from strained cells in the ground state's own method, give the speeds and the Debye temperature. Cahill's model gives the conductivity of a glass, and Slack's formula a rough one for the crystal, with no scattering calculated and the anharmonicity guessed from Poisson's ratio. In our test on 51 measured crystals, with r²SCAN's elastic constants, Slack's was typically off by a factor of 2.6, either way. The ground state's own program gives the stresses. Our own scripts fit the elastic constants to them, and apply the published formulas."}, "structure": {"cell": {"a": 15.393, "b": 8.032, "c": 12.431, "beta": 107.71}, "sites": [["Fe", "4i", 0.0982, 0, 0.5142], ["Fe", "4i", 0.0986, 0, 0.8766], ["Fe", "4i", 0.4087, 0, 0.5114], ["Fe", "4i", 0.4144, 0, 0.1174], ["Fe", "8j", 0.1796, 0.2912, 0.2218], ["Al", "2a", 0, 0, 0], ["Al", "4h", 0, 0.2497, 0.5], ["Al", "4i", 0.022, 0, 0.6701], ["Al", "4i", 0.1767, 0, 0.2188], ["Al", "4i", 0.1968, 0, 0.728], ["Al", "4i", 0.2582, 0, 0.5343], ["Al", "4i", 0.2622, 0, 0.9679], ["Al", "4i", 0.4115, 0, 0.7109], ["Al", "4i", 0.4261, 0, 0.9196], ["Al", "4i", 0.4348, 0, 0.3267], ["Al", "8j", 0.0074, 0.2336, 0.1701], ["Al", "8j", 0.1317, 0.2121, 0.3899], ["Al", "8j", 0.1368, 0.2196, 0.0219], ["Al", "8j", 0.1783, 0.2798, 0.8345], ["Al", "8j", 0.1855, 0.2811, 0.6109]], "relaxed_in": "optB88-vdW", "starting_structure": "a calculated one from the Materials Project"}, "values": {"longitudinal_sound_speed_of_a_polycrystal_in_km/s": null, "shear_sound_speed_of_a_polycrystal_in_km/s": null, "Debye_mean_of_the_sound_speeds_in_km/s": null, "highest_sound_speed_in_any_direction_in_km/s": null, "lowest_sound_speed_in_any_direction_in_km/s": null, "acoustic_impedance_of_a_polycrystal_in_MRayl": null, "Debye_temperature_from_the_elastic_constants_in_K": null, "least_lattice_thermal_conductivity_at_300_K_by_Cahill's_model_in_W/(m_K)": null, "lattice_thermal_conductivity_at_300_K_by_Slack's_formula_in_W/(m_K)": null}, "notes_on_the_results": {"notes": ["Sound, from the elastic constants by VASP's optB88-vdW: not settled, since a strained cell's calculation failed."]}, "run_times": {"this_calculation": ["The learned potential PET-OMat, finite-difference Hessian to precondition DFT's relaxation, 7 runs (51 atoms): 25 to 34 s each on 4 vCPUs (AMD EPYC), summing to 3.4 min.", "VASP, optB88-vdW relaxation in a fixed cell for the elastic constants, 5 runs (51 atoms, 245 k-points): from 97 min (3 steps) to 7.1 h (9 steps) on 32 vCPUs, summing to 18 h.", "VASP, optB88-vdW relaxation in a fixed cell for the elastic constants, unfinished (51 atoms, 245 k-points): 13 h on 32 vCPUs (AMD EPYC).", "Together these used 991 vCPU-hours."]}}